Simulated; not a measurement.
{"formula": "VP2O7", "space_group": "P-1", "property": "magnetic ordering temperature, exchange couplings and magnons", "method": {"name": "r²SCAN+U (U = 1 eV on V) fit to collinear orders' energies, with a classical Monte Carlo", "program": "The DFT code and UppASD 6.0.2", "known_error": "On oxides and fluorides with a U it was mostly too low, and came within a quarter of the measured ordering temperature for 7 of 9 in our first test but only 1 of 11 in a second, where it gave 0.1 to 2 times the measured one, and it was far too high for a ferromagnetic iodide."}, "notes": ["These values belong to the calculated collinear order, which may well not be the real one, and another order would have others.", "The couplings are from the energies of collinear orders, with the relaxed crystal held. 25 runs were made, in cells of up to 40 atoms. The k-meshes have 24 to 36 points.", "The Curie–Weiss temperature is much rougher than an ordering temperature, and can have the wrong sign where couplings compete.", "A coupling's neighbours are the number of such pairs that an atom of its first site has, on average.", "With the same couplings, quantum spins S would have mean-field and Curie–Weiss temperatures (S + 1)/S times as large as these classical ones.", "With a U the couplings and magnons may still be too strong. Classical spins order too low, which can hide that in the temperature.", "The remaining notes are on the crystal's structure and ground state.", "r²SCAN+U can choose the wrong magnetic order, or give one to a crystal that really has none.", "A U can give moments to a compound with one d electron that really has none, as it does the metal SrVO₃, and VO₂, whose ions really pair."], "caution": "Some of these results are doubtful; see the notes after them.", "structure": {"cell": {"a": 5.112, "b": 6.616, "c": 7.929, "alpha": 69.7, "beta": 87.49, "gamma": 88.11}, "sites": [["V", "2i", 0.2372, 0.2013, 0.2295], ["P", "2i", 0.2411, 0.1068, 0.6708], ["P", "2i", 0.2849, 0.4678, 0.8022], ["O", "2i", 0.0371, 0.9485, 0.2567], ["O", "2i", 0.0881, 0.6498, 0.7408], ["O", "2i", 0.2031, 0.2966, 0.9829], ["O", "2i", 0.2735, 0.1185, 0.4754], ["O", "2i", 0.2843, 0.3484, 0.6587], ["O", "2i", 0.4378, 0.461, 0.1981], ["O", "2i", 0.447, 0.9631, 0.7866]], "relaxed_in": "r²SCAN+U (U = 1 eV on V)", "starting_structure": "a calculated one from the Alexandria database"}, "values": {"neel_temperature_K": 3.0, "mean_field_temperature_K": 7.5, "curie_weiss_temperature_K": 4.0, "model_keeps_the_order": true, "magnon_bandwidth_meV": null, "mean_spins_with_what_they_induce_μB": {"V": 1.0}, "chief_couplings": [{"pair": "V–V", "distance_Å": 4.79, "neighbours": 1, "spins": "parallel", "J_meV": 0.58}, {"pair": "V–V", "distance_Å": 4.99, "neighbours": 1, "spins": "parallel", "J_meV": 0.83}, {"pair": "V–V", "distance_Å": 5.03, "neighbours": 1, "spins": "opposed", "J_meV": 0.08}, {"pair": "V–V", "distance_Å": 5.09, "neighbours": 1, "spins": "opposed", "J_meV": 0.49}, {"pair": "V–V", "distance_Å": 5.11, "neighbours": 2, "spins": "opposed", "J_meV": -0.51}, {"pair": "V–V", "distance_Å": 5.84, "neighbours": 1, "spins": "parallel", "J_meV": 0.02}, {"pair": "V–V", "distance_Å": 7.08, "neighbours": 1, "spins": "parallel", "J_meV": 0.04}]}, "measured": ["Measured on VP2O7 (C2/c): Néel temperature 1.93 K (from the ³¹P NMR relaxation rate, on a polycrystal)."], "ground_state": {"method": "r²SCAN+U", "program": "dft", "energy_above_hull_meV_per_atom": 0, "magnetic_order": "antiferromagnetic", "kind_of_order_is_decided_in_this_method": false}, "notes_on_the_results": {"notes": ["They are fitted to E = −Σ J e·e over pairs of unit vectors, so a positive J favours parallel spins. There are 14 couplings, out to 9.2 Å, which take in those of longer bonds. Of the couplings, 7 are too small to tell from none, and taken as none. The fit has no separate term for 8 bonds within that reach, the shortest at 8.49 Å, so their couplings are either missing or taken in by others. The fit misses the energies by 0.02 meV per spin, where those energies span 2.4 meV per spin. With only 7 of the couplings it misses by 0.04, so the others may be standing in for something else, and the results are rough.", "All of one atom's couplings add up to: V +1.92 meV. In such a sum each counts as positive where it favours this order. In the model, parallel spins lie 0.44 meV per spin above this order, with the structure held.", "Cooled in UppASD, the model ends in a spiral or canted state, under 0.01 meV per spin below this order. That gain is only 0.4% of the cooled state's energy. In that state the V–V pairs at 5.09 Å that are opposed in this order have a mean cosine of −0.71, and the V–V pairs at 5.11 Å that are opposed in this order have a mean cosine of −0.92. That is so near to this order that it counts as the same.", "Since this order isn't stable in the model, it has no magnons.", "The remaining notes are on the crystal's structure and ground state.", "The magnetic order is undecided, since the lowest states are too close to rank with confidence.", "The gap depends on the order: in r²SCAN+U and on the same k-points, another state, with a net moment of 1.0 μB per formula unit, has a gap that is 0.29 eV narrower."]}, "run_times": {"this_property": ["r²SCAN+U single point, 25 runs (spin-polarised): from 9 s (20 atoms, 36 k-points) to 44 s (40 atoms, 3×3×3 k-mesh) on 16 vCPUs (AMD EPYC), summing to 8.4 min.", "UppASD, classical Heisenberg Monte Carlo temperature scan with the model's ground state (4 spins and 16 couplings per cell, supercells of some thousands of spins): 49 s on 16 vCPUs (AMD EPYC).", "Together these used 2.5 vCPU-hours."]}}